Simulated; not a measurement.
{"formula": "BaPdZn2", "space_group": "R3m", "property": "relaxed structure and formation energy", "method": {"name": "r²SCAN", "program": "dft", "known_error": "On alloys and other crystals with few anions or none in our tests, it missed measured formation enthalpies by 0.05 eV per atom and volumes by 1.5% on average. Its competing phases and elements may have used any of our builds. Put on one zero, their energies agreed within 0.13 meV per atom in nine of ten, but about one magnetic run in fifty ended in another state."}, "notes": ["A learned potential took the relaxation's first steps, and DFT finished it. No distortion of lower symmetry was looked for, except any that an order of spins or orbitals brings, so the crystal may be unstable against one.", "The hull is built from a list of measured and predicted phases of these elements, in the same method. Most of those were relaxed by a learned potential and then loosely by DFT, which in a few left the potential's cell as it was.", "In our tests the cohesive energies of 22 transition metals missed by 0.4 eV per atom on average, and a compound carries its elements' errors in proportion.", "The states at the Fermi level are averaged over about 0.1 eV.", "A label such as Zn1 counts that element's sites, in the structure's order.", "The formation energy is relative to bcc Ba, fcc Pd (ferromagnetic in r²SCAN, unlike the real metal; the moments lower that metal by about 10 meV per Pd atom) and hcp Zn."], "values": {"formation_energy_eV_per_atom": -0.465, "energy_above_hull_meV_per_atom": 6, "cohesive_energy_eV_per_atom": 2.73, "band_gap_eV": 0.0, "states_at_fermi_level_per_eV_per_atom": 0.59, "unenhanced_sommerfeld_coefficient_mJ_per_K2_per_mol_of_atoms": 1.39, "density_g_per_cm3": 6.39, "volume_Å3_per_atom": 24.31, "magnetic_order": "none", "dimensions_of_bonding": 3, "is_polar": true, "nearest_neighbours_Å": {"Pd–Zn": 2.58, "Zn–Zn": 2.63, "Ba–Pd": 3.2}, "neighbours": {"Ba": "4 Pd (1 at 3.20 and 3 at 3.56 Å) and 10 Zn at 3.20 to 3.97 Å", "Pd": "6 Zn (3 at 2.58 and 3 at 2.67 Å) and 4 Ba (1 at 3.20 and 3 at 3.56 Å)", "Zn1": "3 Pd at 2.58 Å, 3 Zn at 2.63 Å and 6 Ba (3 at 3.69 and 3 at 3.97 Å)", "Zn2": "3 Zn at 2.63 Å, 3 Pd at 2.67 Å and 4 Ba (1 at 3.20 and 3 at 3.56 Å)"}, "lowest_mixture_of_other_formulas": [{"formula": "BaPdZn", "space_group": "P6_3/mmc", "share_of_atoms": 0.5, "formation_energy_eV_per_atom": -0.546, "structure_is_from": "OQMD"}, {"formula": "BaZn5", "space_group": "Cmcm", "share_of_atoms": 0.25, "formation_energy_eV_per_atom": -0.26, "structure_is_from": "the Materials Project"}, {"formula": "BaPd2Zn3", "space_group": "Cmcm", "share_of_atoms": 0.25, "formation_energy_eV_per_atom": -0.529, "structure_is_from": "OQMD"}], "energy_above_that_mixture_meV_per_atom": 5}, "structure": {"cell": {"a": 4.453, "c": 16.987}, "sites": [["Ba", "3a", 0, 0, 0], ["Pd", "3a", 0, 0, 0.1881], ["Zn", "3a", 0, 0, 0.5111], ["Zn", "3a", 0, 0, 0.8116]], "relaxed_in": "r²SCAN", "before_relaxation": {"source": "a calculated one from the Alexandria database", "space_group": "R3m", "cell": {"a": 4.503, "c": 17.108}, "sites": [["Ba", "3a", 0, 0, 0], ["Pd", "3a", 0, 0, 0.1896], ["Zn", "3a", 0, 0, 0.5138], ["Zn", "3a", 0, 0, 0.8104]]}}, "notes_on_the_results": {"notes": ["The crystal lies 6 meV per atom above another structure of this formula, one from OQMD in space group Cmcm. That structure has a formation energy of −0.471 eV per atom and 23.5 Å³ per atom, and is listed with 8 atoms in its primitive cell. On its own mesh of k-points, that structure's gap is zero in r²SCAN.", "No lower state came from starting with parallel spins."]}, "run_times": {"relaxation_and_ground_state": ["The learned potential PET-MAD, first guess at the structure, which DFT may not use (4 atoms): 16 s on 4 vCPUs (AMD EPYC).", "r²SCAN single point, 4 runs (4 atoms): from 6 s (320 k-points, light settings) to 10 s (320 k-points, spin-polarised, light settings) on 4 vCPUs (AMD EPYC), summing to 30 s.", "r²SCAN relaxation (4 atoms, 500 k-points, 5 steps): 15 s on 4 vCPUs (AMD EPYC).", "r²SCAN relaxation (4 atoms, 2,560 k-points, 6 steps): 22 s on 16 vCPUs (AMD EPYC).", "r²SCAN single point with band energies (4 atoms, 500 k-points, bands at 264 k-points): 11 s on 4 vCPUs (AMD EPYC).", "Together these used 11 vCPU-minutes."]}}